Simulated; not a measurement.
{"formula": "CuSiO3·H2O", "space_group": "R-3", "property": "the elastic constants, and the bulk, shear and Young's moduli", "method": {"name": "small strains, starting from the crystal as relaxed in r²SCAN+D4", "program": "our DFT code", "run_in": "r²SCAN+D4", "as_run": ["Our DFT code strained the relaxed crystal, in r²SCAN+D4."], "in_general": "The cell is strained slightly along each independent direction, its atoms are relaxed, and the elastic constants are read from the stresses, in the ground state's own method and magnetic order. The moduli are Hill's means for a dense polycrystal at 0 K. They say how a perfect crystal gives at first, and nothing of when it yields or breaks. Our DFT code, VASP or ABINIT gives the forces and stresses, and our own scripts fit the constants to them. Outside our DFT code they also relax the atoms, and they correct VASP's stress for its cutoff."}, "notes": ["Our DFT code strained the relaxed crystal, in r²SCAN+D4."], "values": {"bulk_modulus_in_GPa": 100, "shear_modulus_in_GPa": 44, "Young's_modulus_in_GPa": 115}, "structure": {"cell": {"a": 14.538, "c": 7.733}, "sites": [["Cu", "18f", 0.003, 0.4058, 0.4355], ["H", "18f", 0.0279, 0.152, 0.9552], ["H", "18f", 0.0618, 0.8872, 0.1916], ["Si", "18f", 0.0416, 0.8244, 0.5414], ["O", "18f", 0.0194, 0.7192, 0.4355], ["O", "18f", 0.0446, 0.8628, 0.0725], ["O", "18f", 0.066, 0.5582, 0.3825], ["O", "18f", 0.0715, 0.1804, 0.4157]], "relaxed_in": "r²SCAN+D4", "starting_structure": "a measured one from the Crystallography Open Database"}, "notes_on_the_results": {"notes": ["Elastic constants in GPa (atoms relaxed under strains of about 1%, x along a and y in the plane of a and b): C₁₁ = 160, C₁₂ = 75.1, C₁₃ = 63.3, C₃₃ = 177, C₄₄ = 43.8, C₁₄ = 11.9, C₁₅ = 5.7.", "A polycrystal, by Hill's mean: bulk modulus 100 GPa, shear modulus 43.8 GPa, Young's modulus 115 GPa, Poisson's ratio 0.31.", "A scan of these strained cells with the program dftd4 found no sharp step in D4."]}, "run_times": {"this_calculation": ["Our DFT code, r²SCAN+D4 relaxation in a fixed cell for the elastic constants, 5 runs (96 atoms, 3×3×3 k-mesh, spin-polarised): from 20 s (1 step) to 2.8 min (5 steps) on 16 vCPUs, summing to 9.3 min.", "dftd4, D4 dispersion coefficients under strain (96 atoms): 4 s on 4 vCPUs (Intel Xeon).", "Together these used 2.5 vCPU-hours."]}}